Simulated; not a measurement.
{"formula": "IrSb", "space_group": "P6_3/mmc", "property": "surface energy and work function", "of": {"face": "(1 0 -1 0)", "termination": "Sb, with 2 Ir at 1.16 Å beneath it as cut"}, "method": {"name": "r²SCAN on a slab", "program": "dft", "known_error": "In our r²SCAN tests, work functions were 0.2 eV too low on average and up to 0.7 (37 faces of 16 crystals), and five elements' mean surface energies within 21% of measurement; compounds' are untested."}, "notes": ["The surface stress is rough: in our test on one face of a metal, it went from 0.8 to 1.9 N/m with the mesh and the thickness.", "The cut breaks 17.9 Ir–Sb (2.71 Å) bonds per nm², for the two new faces together.", "The slab is bare and stoichiometric. A learned potential (PET-OMat) chose its cut and starting positions, from which r²SCAN relaxed it. A reconstruction may have been missed, and no other thickness was tried.", "The values leave out spin–orbit coupling."], "structure": {"cell": {"a": 4.029, "c": 5.561}, "sites": [["Ir", "2a", 0, 0, 0], ["Sb", "2c", "1/3", "2/3", 0.25]], "relaxed_in": "r²SCAN", "starting_structure": "a calculated one from the Materials Project", "slab": {"atoms": 16, "thickness_A": 14.0, "surface_cell": {"a": 4.03, "b": 5.56, "gamma": 90.0}}}, "values": {"surface_energy_J_per_m2": 0.97, "work_function_eV": 4.82, "tensile_surface_stress_averaged_over_directions_N_per_m": 0.2, "outer_atoms_move_out_from_slab_middle_A": {"Sb": -0.11}}, "ground_state": {"method": "r²SCAN", "program": "dft", "energy_above_hull_meV_per_atom": 95, "magnetic_order": "none"}, "run_times": {"this_property": ["The learned potential PET-OMat, first guess at the structure, which DFT may not use (4 atoms): 7 s on 4 vCPUs (Intel Xeon).", "The learned potential PET-OMat, screening and relaxations of candidate slabs, 3 runs (at most 112 atoms): from 41 s (1 face) to 1.9 min (13 faces) on 16 vCPUs, summing to 3.4 min.", "r²SCAN relaxation in a fixed cell, 4 runs (cell with vacuum): from 9 s (12 atoms, 81 k-points, 4 steps) to 3.5 min (40 atoms, 30 k-points, 17 steps) on 16 vCPUs (AMD EPYC), summing to 4.7 min.", "r²SCAN single point, 4 runs: from 19 s (16 atoms, 140 k-points, cell with vacuum) to 92 s (40 atoms, 56 k-points, cell with vacuum) on 16 vCPUs (AMD EPYC), summing to 3.2 min.", "r²SCAN single point, 3 runs: from 12 s (4 atoms, 2,352 k-points) to 58 s (4 atoms, 2,464 k-points) on 4 vCPUs (AMD EPYC), summing to 96 s.", "r²SCAN single point (4 atoms, 2,660 k-points): 52 s on 4 vCPUs (AMD EPYC).", "r²SCAN single point, 2 runs: 15 s (8 atoms, 1,344 k-points) and 99 s (24 atoms, 112 k-points, cell with vacuum) on 16 vCPUs (AMD EPYC).", "r²SCAN relaxation in a fixed cell (24 atoms, 54 k-points, cell with vacuum, 6 steps): 3.5 min on 4 vCPUs (AMD EPYC).", "Together these used 3.9 vCPU-hours.", "These runs were for 5 cuts of its faces together."]}}